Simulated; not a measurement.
{"formula": "Fe15GaGe4", "space_group": "P4/mmm", "property": "magnetocrystalline anisotropy and orbital moments", "method": {"name": "r²SCAN with spin–orbit coupling, in the projected form, by second variation, summed by tetrahedra, without the spins' canting", "program": "dft", "known_error": "On 20 ferromagnetic metals in our tests, given their measured structures and orders, it had the measured easy direction for 16 and the anisotropy constant within a factor of two for 10, but another order can reverse its sign. r²SCAN has no unique form for spins that can tilt. On 60 random magnets with small cells, in the DFT code but with smearing, older PAW data and coarser k-meshes, the spin–orbit part in its multicollinear form, which we trust less, differed from the projected form's by a median of 21%, and had the other sign for 6."}, "notes": ["The anisotropy field is 2K/M, the magnetic hardness is √(K/μ₀M²), and the bound on the energy product is for a coercivity as large as that field.", "The anisotropy is for 0 K, and includes the dipolar energy. We haven't tested the orbital moments against measurements.", "An element's sites are numbered as they come in the structure.", "The remaining notes are on the crystal's structure and ground state.", "r²SCAN can give a metal moments that are too large, or that the real one lacks, and can choose the wrong order."], "values": {"anisotropy_constant_MJ_per_m3": 0.11, "anisotropy_energy_meV_per_magnetic_atom": 0.012, "easy_axis": "c", "direction_is_clear_of_the_k_point_error": true, "anisotropy_field_T": 0.16, "magnetic_hardness_parameter": 0.21, "bound_on_the_energy_product_kJ_per_m3": 209, "spin_magnetisation_T": 1.83, "orbital_moments_μB": {"spins along c": {"Fe1": 0.05, "Fe2": 0.058, "Fe3": 0.052, "Fe4": 0.052, "Fe5": 0.057, "Fe6": 0.058}, "spins along a": {"Fe1": 0.057, "Fe2": 0.055, "Fe3": 0.057, "Fe4": 0.059, "Fe5": 0.054, "Fe6": 0.054}}}, "structure": {"cell": {"a": 3.659, "c": 18.276}, "sites": [["Fe", "1a", 0, 0, 0], ["Fe", "2e", 0, 0.5, 0.5], ["Fe", "2g", 0, 0, 0.1996], ["Fe", "2g", 0, 0, 0.3992], ["Fe", "4i", 0, 0.5, 0.0996], ["Fe", "4i", 0, 0.5, 0.2992], ["Ga", "1c", 0.5, 0.5, 0], ["Ge", "2h", 0.5, 0.5, 0.1992], ["Ge", "2h", 0.5, 0.5, 0.3996]], "relaxed_in": "r²SCAN", "starting_structure": "a calculated one from the Alexandria database"}, "ground_state": {"method": "r²SCAN", "program": "dft", "energy_above_hull_meV_per_atom": 0, "magnetic_order": "ferromagnetic"}, "notes_on_the_results": {"notes": ["Spin–orbit coupling is added to the collinear state by second variation. In r²SCAN the spin moments within atomic spheres are Fe1 2.68, Fe2 2.74, Fe3 2.67, Fe4 2.74, Fe5 2.67, Fe6 2.71, Ga −0.17, Ge1 −0.15, Ge2 −0.14 μB.", "The easy axis is c. Spins at right angles to it, along a, cost 0.0117 meV per magnetic atom more, so K = 0.115 MJ/m³, to within about 0.036 from the k-points and how they are summed.", "In meV per magnetic atom, the energy along a less that along c is made of +0.0094 from spin–orbit coupling in second variation with smearing, +0.0023 from removing the smearing and +0.0000 from the dipolar fields between the atoms (without a sample's shape). Half the change in each element's spin–orbit energy is Fe +0.0058, Ga −0.0002, Ge +0.0034. That splits what two elements cause together equally between them, and would add up to the first part if second order were exact.", "Orbital moments are means over a site's atoms, projected on orthogonalised (Löwdin) atomic orbitals, in second variation, and positive where parallel to the atom's spin.", "The dipolar part is summed over the spin density of the run without spin–orbit coupling. It leaves out each atom's field on itself, taking an atom to be all the points that lie nearest to it.", "In its projected form, r²SCAN sees the spin density only along the direction that is being tested, so a tilt of the spins away from that direction has no exchange field. Symmetry lets the spins cant when they lie along some of these directions. The projected form leaves out the energy of that canting, which can exceed the whole anisotropy, and reverse its sign.", "The finest k-mesh has 1,296 points. The directions' energies are summed on it by tetrahedra, which have no smearing but converge more slowly with the k-mesh. The density, the spin and orbital moments and the elements' shares have a Gaussian smearing of 0.1 eV. The PAW data and the cutoff, of 561 eV, are the defaults of the DFT code."]}, "run_times": {"this_property": ["r²SCAN single point (20 atoms, 162 k-points, spin-polarised): 22 s on 8 vCPUs (Intel Xeon).", "NumPy and SciPy, dipolar sum over the spin density: 9 s on 8 vCPUs (Intel Xeon).", "r²SCAN single point with force-theorem magnetic anisotropy, continued from the converged state, 2 runs (20 atoms, 162 k-points, spin-polarised): 1.7 min and 4.9 min (1,296-point k-mesh for the non-self-consistent bands) on 8 vCPUs (Intel Xeon).", "Together these used 57 vCPU-minutes."]}}